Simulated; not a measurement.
{"formula": "Na3AgBr4", "space_group": "Pm-3m", "property": "effective masses", "method": {"name": "r²SCAN+rVV10 without spin–orbit coupling or phonons, as the bare bands' conductivity masses, averaged over each edge's carriers at 300 K", "program": "The DFT code and BoltzTraP2 26.3.1", "known_error": "In our tests against HSE06 with spin–orbit coupling, r²SCAN's mean masses were 8% off for the electrons of 12 semiconductors and 13% off for the holes of nine, which were mostly too light."}, "notes": ["The distance to the next band is the least at one k-point, among the states within 0.1 eV of the edge.", "Spin–orbit coupling splits a degenerate valence top, and in our tests on nine cubic crystals made the holes' density-of-states mass 1.8 times lighter.", "The remaining notes are on the crystal's structure and ground state.", "r²SCAN+rVV10 puts Cu's and Ag's filled d levels too high, so such a compound's gap is typically 1 to 2 eV too narrow, and can close."], "values": {"electron_mass_mₑ": 0.29, "electron_density_of_states_mass_mₑ": 0.29, "effective_density_of_conduction_states_at_300_K_per_cm3": 3.8e+18, "conduction_bottom_at": "Γ", "distance_to_the_next_conduction_band_eV": 2.32, "hole_mass_mₑ": 0.69, "hole_density_of_states_mass_mₑ": 4.2, "effective_density_of_valence_states_at_300_K_per_cm3": 2.2e+20, "valence_top_at": "R", "distance_to_the_next_valence_band_eV": 0.0}, "structure": {"cell": {"a": 5.842}, "sites": [["Na", "3c", 0, 0.5, 0.5], ["Ag", "1a", 0, 0, 0], ["Br", "1b", 0.5, 0.5, 0.5], ["Br", "3d", 0.5, 0, 0]], "relaxed_in": "r²SCAN+rVV10", "starting_structure": "a calculated one from the Alexandria database"}, "ground_state": {"method": "r²SCAN+rVV10", "program": "dft", "energy_above_hull_meV_per_atom": 6, "magnetic_order": "none"}, "notes_on_the_results": {"notes": ["Two bands meet at the valence top, to within 5 meV."]}, "run_times": {"this_property": ["r²SCAN+rVV10 single point with band energies, 3 runs (8 atoms, 54 k-points): from 8 s (bands at 19 k-points) to 15 s (bands at 84 k-points) on 4 vCPUs (Intel Xeon), summing to 33 s.", "r²SCAN+rVV10 single point with band energies, 4 runs (8 atoms, 54 k-points): from 5 s (bands at 161 k-points) to 7 s (bands at 320 k-points) on 16 vCPUs, summing to 23 s.", "BoltzTraP2, band interpolation and Boltzmann transport (8 atoms, 3 bands, 436 irreducible k-points): 14 s on 4 vCPUs (AMD EPYC).", "Together these used 9.3 vCPU-minutes."]}}